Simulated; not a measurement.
{"formula": "NaIn2WF8", "space_group": "C2/m", "property": "magnetic ground state among collinear orders", "method": {"name": "r²SCAN+U (U = 3 eV on W)", "program": "dft", "known_error": "On oxides and halides with a U in our tests, it told rightly whether a magnet has a net moment or is an antiferromagnet in 158 of 184, missed measured ordered moments by 0.3 μB on average, and gave an order to 10 of 11 that really have none. Its competing phases and elements may have used any of our builds. Put on one zero, their energies agreed within 0.13 meV per atom in nine of ten, but about one magnetic run in fifty ended in another state."}, "notes": ["The moments are spins alone, and a site's is that within a sphere whose radius is about 0.4 of its atom's shortest bond. That holds only a third to three quarters of a 4d or 5d ion's spin.", "A label such as F2 counts that element's sites, in the structure's order.", "The gap in r²SCAN+U may be too narrow, but a U on Mo or W can also open a gap in a crystal that is really a metal."], "caution": "Some of these results are doubtful; see the notes after them.", "structure": {"cell": {"a": 7.542, "b": 7.507, "c": 6.691, "beta": 93.06}, "sites": [["Na", "2a", 0, 0, 0], ["In", "4i", 0.4856, 0, 0.7308], ["W", "2c", 0, 0, 0.5], ["F", "4g", 0, 0.328, 0], ["F", "4i", 0.1832, 0, 0.7397], ["F", "8j", 0.1238, 0.1782, 0.3488]], "relaxed_in": "r²SCAN+U (U = 3 eV on W)", "starting_structure": "a calculated one from the Alexandria database"}, "values": {"magnetic_order": "antiferromagnetic", "kind_of_order_is_decided_in_this_method": false, "net_moment_μB_per_formula_unit": 0.0, "site_moments_μB": {"In": [0.08, -0.08], "W": [0.93, -0.93], "F2": [0.04, -0.04]}, "list_of_orders": [{"order": "the ground state's order (spins opposed in all of the W–W pairs at 5.33 Å and all at 6.69 Å)", "energy_meV_per_magnetic_atom": -33}, {"order": "spins opposed in none of the W–W pairs at 5.33 Å and all at 6.69 Å", "energy_meV_per_magnetic_atom": -25}, {"order": "spins opposed in half of the W–W pairs at 5.33 Å and none at 6.69 Å", "energy_meV_per_magnetic_atom": -0.1}, {"order": "spins opposed in half of the W–W pairs at 5.33 Å and all at 6.69 Å", "energy_meV_per_magnetic_atom": -0.1}, {"order": "parallel spins", "energy_meV_per_magnetic_atom": 0}]}, "ground_state": {"method": "r²SCAN+U", "program": "dft", "energy_above_hull_meV_per_atom": 181}, "notes_on_the_results": {"notes": ["A second start reached a lower form with another magnetic state, so the kind of order isn't decided.", "By their coarse meshes of k-points, the list's energies can be several meV off.", "The crystal's relaxation began in space group P-1 with 12 atoms in the primitive cell, and ended within 0.03 Å of the higher symmetry of space group C2/m.", "Started from a learned potential's guess instead, DFT relaxes the crystal into another form, with space group P-1 and 17.67 Å³ per atom, which is 22 meV per atom lower, and which the energy above the hull doesn't count. That form is ferromagnetic, with moments of up to 0.45 μB within atomic spheres.", "The lowest calculated mixture of competing phases rests on the fitted energy of W, with which that metal's compounds are usually off by 0.1 eV for each of its atoms, and seldom by over 0.3. Alloys and other metal-rich compounds of W are left out in r²SCAN+U, and one of them might lower the mixture.", "Spins are opposed in all of the W–W pairs at 5.32 Å and in all at 6.69 Å.", "This is the lowest state found from 11 collinear starts. The list's distances and energies, per W, are from rougher runs with fewer k-points, on the structure relaxed from parallel spins. With the two compared states relaxed and with the full k-points, this state lies 37 meV per W below parallel spins. The list leaves out further states, from 0.0 up. In the list, the states at −0.1 and 0 are metals.", "The electrons with a U may settle in several states, and this is the lowest that a search found in this cell.", "Its bands and formation energy have no values with spin–orbit coupling, since the further runs for that didn't find the crystal's gap again, even without the coupling.", "The sizes of their spin moments in μB with the coupling, and in brackets without it, are: W 0.91 (0.93).", "The ground state leaves out spin–orbit coupling, which is strong on W, and can change or remove the moments, and with them the order and any gap."]}}